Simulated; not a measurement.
{"formula": "Sr3Cu2O4F2", "space_group": "I4/mmm", "property": "altermagnetism and spin splitting", "method": {"name": "r²SCAN+U (U = 3 eV on Cu)", "program": "dft", "known_error": "Its classing of a given order agreed with a second analysis for all 137 antiferromagnets in our tests, so it is as sure as the calculated order and structure."}, "notes": ["The remaining notes are on the crystal's structure and ground state.", "In our tests on ten oxides and oxychlorides of divalent Cu, the gap in r²SCAN with a U missed measured ones by 0.4 eV on average, and was from 1.0 too narrow to 0.4 too wide.", "r²SCAN+U can choose the wrong magnetic order, or give one to a crystal that really has none."], "values": {"is_altermagnet": false, "largest_spin_moment_within_a_sphere_μB": 0.56}, "structure": {"cell": {"a": 3.884, "c": 20.152}, "sites": [["Sr", "2a", 0, 0, 0], ["Sr", "4e", 0, 0, 0.1686], ["Cu", "4e", 0, 0, 0.4152], ["O", "8g", 0, 0.5, 0.0863], ["F", "4e", 0, 0, 0.2912]], "relaxed_in": "r²SCAN+U (U = 3 eV on Cu)", "starting_structure": "a calculated one from the Open Quantum Materials Database"}, "ground_state": {"method": "r²SCAN+U", "program": "dft", "energy_above_hull_meV_per_atom": 30, "magnetic_order": "antiferromagnetic"}, "notes_on_the_results": {"notes": ["In the calculated order, spins are opposed in all of the Cu–Cu pairs at 3.42 Å and in all at 3.88 Å. The real crystal's pattern can be another.", "It isn't an altermagnet, since a translation takes one spin's atoms to the other's, which makes the two spins' bands the same at every k-point. None of the orders that were searched is one."]}}